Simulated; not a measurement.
{"formula": "Ca(SCN)2·4H2O", "space_group": "P3_221", "property": "electric field gradients and quadrupole couplings", "method": {"name": "r²SCAN+rVV10", "program": "dft", "known_error": "In our tests on 74 crystals, 83 quadrupole couplings of various elements lay typically 10% from the measured ones, and within 25% four times in five, though small ones can be far off."}, "notes": ["The gradients are for atoms at rest. Vzz is the tensor's principal value of largest size. A coupling is the size of eQVzz/h, for the isotope's tabulated quadrupole moment Q (Stone, IAEA, INDC(NDS)-0833, 2021). A site's number counts its element's sites in the structure's order.", "Our tests had no ²H, and no ¹⁴N in a molecule. Where water or a CH₃, NH₃ or NH₄ group turns, a measured coupling is an average, and can be far smaller.", "The remaining notes are on the crystal's structure and ground state.", "The gap in r²SCAN+rVV10 is typically 20 to 30% too narrow, by our tests."], "caution": "Some of these results are doubtful; see the notes after them.", "structure": {"cell": {"a": 7.843, "c": 12.481}, "sites": [["Ca", "3a", 0.0017, 0, "2/3"], ["C", "6c", 0.2216, 0.7418, 0.782], ["O", "6c", 0.0154, 0.8167, 0.493], ["O", "6c", 0.0203, 0.3152, 0.6772], ["N", "6c", 0.1358, 0.7986, 0.7303], ["H", "6c", 0.0785, 0.423, 0.9622], ["H", "6c", 0.1002, 0.7917, 0.1552], ["H", "6c", 0.1159, 0.4331, 0.639], ["H", "6c", 0.1244, 0.7898, 0.4965], ["S", "6c", 0.3249, 0.66, 0.1915]], "relaxed_in": "r²SCAN+rVV10", "starting_structure": "a measured one from the Crystallography Open Database"}, "values": {"sites": {"Ca": {"Vzz_1e21_V_per_m2": 2.01, "asymmetry": 0.11, "isotope": "43Ca", "quadrupole_coupling_size_MHz": 1.99, "highest_NQR_line_MHz": 0.425}, "C": {"Vzz_1e21_V_per_m2": -3.19, "asymmetry": 0.06}, "O1": {"Vzz_1e21_V_per_m2": -13.6, "asymmetry": 0.81, "isotope": "17O", "quadrupole_coupling_size_MHz": 8.45, "highest_NQR_line_MHz": 2.31}, "O2": {"Vzz_1e21_V_per_m2": -15.0, "asymmetry": 0.75, "isotope": "17O", "quadrupole_coupling_size_MHz": 9.25, "highest_NQR_line_MHz": 2.55}, "N": {"Vzz_1e21_V_per_m2": -4.69, "asymmetry": 0.11, "Vzz_axis": "towards a neighbouring C", "isotope": "14N", "quadrupole_coupling_size_MHz": 2.32, "highest_NQR_line_MHz": 1.8}, "H1": {"Vzz_1e21_V_per_m2": 3.85, "asymmetry": 0.13, "isotope": "2H", "quadrupole_coupling_size_MHz": 0.266, "highest_NQR_line_MHz": 0.208}, "H2": {"Vzz_1e21_V_per_m2": 3.84, "asymmetry": 0.11, "isotope": "2H", "quadrupole_coupling_size_MHz": 0.265, "highest_NQR_line_MHz": 0.206}, "H3": {"Vzz_1e21_V_per_m2": 3.77, "asymmetry": 0.12, "isotope": "2H", "quadrupole_coupling_size_MHz": 0.261, "highest_NQR_line_MHz": 0.203}, "H4": {"Vzz_1e21_V_per_m2": 3.67, "asymmetry": 0.11, "isotope": "2H", "quadrupole_coupling_size_MHz": 0.253, "highest_NQR_line_MHz": 0.197}, "S": {"Vzz_1e21_V_per_m2": 21.8, "asymmetry": 0.04, "isotope": "33S", "quadrupole_coupling_size_MHz": 36.6, "highest_NQR_line_MHz": 18.3}}}, "ground_state": {"method": "r²SCAN+rVV10", "program": "dft", "energy_above_hull_meV_per_atom": 120, "magnetic_order": "none"}, "notes_on_the_results": {"notes": ["Among the atoms of N, Vzz lies along 6 different directions.", "By Löwdin's projections, N's p orbital along the axis of Vzz holds 1.44 electrons, and the two across it 1.21 each on average. These counts move charge from anions to cations, so they compare only between sites with like neighbours, and to about 0.03 electron. In our tests such counts followed large changes of a gradient, but not always those of about 10%.", "Where the asymmetry is near 1, Vzz's sign and axis say little."]}, "run_times": {"this_property": ["r²SCAN+rVV10 single point with electric field gradients (57 atoms, 75 k-points): 21 s on 16 vCPUs (AMD EPYC).", "r²SCAN+rVV10 single point (57 atoms, 75 k-points): 27 s on 16 vCPUs (AMD EPYC).", "Together these used 13 vCPU-minutes."]}}